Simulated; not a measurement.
{"formula": "KNiRhBr6", "space_group": "P312", "property": "effective masses", "method": {"name": "r²SCAN+U+rVV10 without spin–orbit coupling or phonons, as the bare bands' conductivity masses, averaged over each edge's carriers at 300 K", "program": "The DFT code and BoltzTraP2 26.3.1"}, "notes": ["A carrier's mass is the harmonic mean over directions.", "The distance to the next band is the least at one k-point, among the states within 0.1 eV of the edge.", "A density-of-states mass is that of one band with both spins which would hold as many carriers.", "The moments are held in their order, which a real crystal may have lost at 300 K. Another order, even of nearly the same energy, can halve or double a heavy mass.", "These masses can depend strongly on the U, and with the same U two codes differed by a quarter in one of our tests. Real carriers in such a crystal may hop as small polarons, which are left out.", "Coordinates of k are in the reciprocal axes of the conventional cell.", "The remaining notes are on the crystal's structure and ground state.", "In our tests on five chlorides and bromides, the gap in r²SCAN with a U was up to 1.5 eV too narrow.", "r²SCAN+U+rVV10 can choose the wrong magnetic order, or give one to a crystal that really has none."], "caution": "Some of these results are doubtful; see the notes after them.", "structure": {"cell": {"a": 6.491, "c": 7.224}, "sites": [["K", "1a", 0, 0, 0], ["Ni", "1d", "1/3", "2/3", 0.5], ["Rh", "1f", "2/3", "1/3", 0.5], ["Br", "6l", 0.3661, 0.0068, 0.3027]], "relaxed_in": "r²SCAN+U+rVV10 (U = 2.4 eV on Ni)", "starting_structure": "a calculated one from the Alexandria database"}, "values": {"electron_mass_mₑ": 5.2, "electron_masses_by_direction_mₑ": {"in the ab plane": 6.5, "along c": 3.8}, "electron_density_of_states_mass_mₑ": 7.1, "effective_density_of_conduction_states_at_300_K_per_cm3": 4.7e+20, "conduction_bottom_at": "near k = (0.34, 0.33, 0.32)", "distance_to_the_next_conduction_band_of_its_spin_eV": 0.06, "distance_to_the_conduction_bottom_of_the_other_spin_eV": 0.03, "hole_mass_mₑ": 7.5, "hole_masses_by_direction_mₑ": {"in the ab plane": 12, "along c": 4.3}, "hole_density_of_states_mass_mₑ": 9.8, "effective_density_of_valence_states_at_300_K_per_cm3": 7.7e+20, "valence_top_at": "near k = (0.32, 0.32, 0.01)", "distance_to_the_next_valence_band_of_its_spin_eV": 0.02, "distance_to_the_valence_top_of_the_other_spin_eV": 0.01}, "ground_state": {"method": "r²SCAN+U+rVV10", "program": "dft", "energy_above_hull_meV_per_atom": 39, "magnetic_order": "ferromagnetic", "kind_of_order_is_decided_in_this_method": false}, "notes_on_the_results": {"notes": ["The remaining notes are on the crystal's structure and ground state.", "The magnetic order is undecided, since the lowest states are too close to rank with confidence."], "on_the_method": {"known_error": "We have no test on magnets or on bands as narrow as its electrons' and holes', whose masses depend strongly on the functional and the U, and whose real carriers often hop as small polarons."}}, "run_times": {"this_property": ["r²SCAN+U+rVV10 single point with band energies, 5 runs (9 atoms, 192 k-points, spin-polarised): from 22 s (bands at 2 k-points) to 51 s (bands at 320 k-points) on 16 vCPUs (Intel Xeon), summing to 3.4 min.", "BoltzTraP2, band interpolation and Boltzmann transport (9 atoms, 11 bands, 230 irreducible k-points): 6 s on 4 vCPUs (Intel Xeon).", "Together these used 55 vCPU-minutes."]}}